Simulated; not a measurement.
{"formula": "La6MgSn", "space_group": "P4/mmm", "property": "relaxed structure and formation energy", "method": {"name": "r²SCAN", "program": "dft", "known_error": "On alloys and other crystals with few anions or none in our tests, it missed measured formation enthalpies by 0.05 eV per atom and volumes by 1.5% on average. Its competing phases and elements may have used any of our builds. Put on one zero, their energies agreed within 0.13 meV per atom in nine of ten, but about one magnetic run in fifty ended in another state."}, "notes": ["The hull is built from a list of measured and predicted phases of these elements, in the same method. Most of those were relaxed by a learned potential and then loosely by DFT, which in a few left the potential's cell as it was.", "The states at the Fermi level are averaged over about 0.1 eV.", "A label such as La1 counts that element's sites, in the structure's order.", "The formation energy is relative to double hcp La, hcp Mg and grey Sn.", "Our list of phases has no other structure of this formula, so none was compared.", "r²SCAN puts grey tin, the reference for Sn, about 0.1 eV per atom too far below white tin, the metal (against the real difference in Mehl et al., arXiv:2010.07168). So a metal's formation energy can be about 0.1 eV too high for each Sn atom, as our fit to measured intermetallics also finds, with a wide scatter. That changes its energy above the hull only where elemental Sn is a competing phase."], "caution": "Some of these results are doubtful; see the notes after them.", "values": {"formation_energy_eV_per_atom": -0.287, "energy_above_hull_meV_per_atom": 31, "cohesive_energy_eV_per_atom": 3.86, "band_gap_eV": 0.0, "states_at_fermi_level_per_eV_per_atom": 1.32, "unenhanced_sommerfeld_coefficient_mJ_per_K2_per_mol_of_atoms": 3.11, "density_g_per_cm3": 6.14, "volume_Å3_per_atom": 33.03, "magnetic_order": "ferromagnetic", "kind_of_order_is_decided_in_this_method": false, "net_moment_μB_per_formula_unit": 0.56, "dimensions_of_bonding": 3, "is_polar": false, "nearest_neighbours_Å": {"La–La": 3.56, "La–Sn": 3.56, "La–Mg": 3.6}, "neighbours": {"La1": "4 Mg at 3.60 Å and 8 La at 3.64 Å [cuboctahedron]", "La2": "8 La at 3.56 Å and 4 Sn at 3.60 Å [cuboctahedron]", "La3": "8 La (2 at 3.56, 4 at 3.60 and 2 at 3.64 Å), 2 Sn at 3.56 Å and 2 Mg at 3.64 Å [cuboctahedron]", "Mg": "12 La (4 at 3.60 and 8 at 3.64 Å) [cuboctahedron]", "Sn": "12 La (8 at 3.56 and 4 at 3.60 Å) [cuboctahedron]"}, "lowest_mixture_of_other_formulas": [{"formula": "La4Mg", "space_group": "I4/mmm", "share_of_atoms": 0.625, "formation_energy_eV_per_atom": -0.065, "structure_is_from": "the Materials Project"}, {"formula": "La5Sn3", "space_group": "P6_3/mcm", "share_of_atoms": 0.25, "formation_energy_eV_per_atom": -0.832, "structure_is_from": "the Materials Project"}, {"formula": "La3Sn", "space_group": "Pm-3m", "share_of_atoms": 0.125, "formation_energy_eV_per_atom": -0.556, "structure_is_from": "the Materials Project"}], "energy_above_that_mixture_meV_per_atom": 31}, "structure": {"cell": {"a": 5.094, "c": 10.181}, "sites": [["La", "1a", 0, 0, 0], ["La", "1b", 0, 0, 0.5], ["La", "4i", 0, 0.5, 0.2557], ["Mg", "1c", 0.5, 0.5, 0], ["Sn", "1d", 0.5, 0.5, 0.5]], "relaxed_in": "r²SCAN", "before_relaxation": {"source": "a calculated one from the Alexandria database", "space_group": "P4/mmm", "cell": {"a": 5.089, "c": 10.087}, "sites": [["La", "1a", 0, 0, 0], ["La", "1b", 0, 0, 0.5], ["La", "4i", 0, 0.5, 0.2551], ["Mg", "1c", 0.5, 0.5, 0], ["Sn", "1d", 0.5, 0.5, 0.5]]}}, "notes_on_the_results": {"notes": ["DFT reaches this structure both by itself and after a learned potential has taken the relaxation's first steps. No distortion of lower symmetry was looked for, except any that an order of spins or orbitals brings, so the crystal may be unstable against one.", "The relaxed crystal is itself among the listed phases, one from Alexandria.", "The magnetic order is undecided, since a rougher run with opposed spins, which are slight within the atomic spheres, ended near or below parallel spins and wasn't followed up. DFT often gives a metal weak moments that the real one lacks, so this one's may not be real.", "Its bands and formation energy have no values with spin–orbit coupling, since the further runs for that didn't find the crystal's magnetic state again. Those runs have no gap, with the coupling or without it."]}, "run_times": {"relaxation_and_ground_state": ["The learned potential PET-MAD, first guess at the structure, which DFT may not use (8 atoms): 11 s on 4 vCPUs (Intel Xeon).", "r²SCAN single point, 10 runs: from 10 s (8 atoms, 128 k-points, light settings) to 73 s (8 atoms, 384 k-points, spin-polarised) on 4 vCPUs, summing to 5.2 min.", "r²SCAN single point, 3 runs (spin-polarised, light settings): from 15 s (16 atoms, 64 k-points) to 35 s (32 atoms, 32 k-points) on 16 vCPUs (AMD EPYC), summing to 65 s.", "r²SCAN relaxation, 3 runs (8 atoms, spin-polarised): from 17 s to 24 s (both of those: 144 k-points, 5 steps) on 16 vCPUs (AMD EPYC), summing to 62 s.", "r²SCAN relaxation (8 atoms, 64 k-points, spin-polarised, 3 steps): 38 s on 4 vCPUs (Intel Xeon).", "r²SCAN single point with band energies (8 atoms, 384 k-points, bands at 108 k-points, spin-polarised): 18 s on 16 vCPUs (AMD EPYC).", "r²SCAN single point with density of states (8 atoms, 64 k-points, 512-point k-mesh for the density of states, spin-polarised): 34 s on 16 vCPUs (Intel Xeon).", "r²SCAN+SOC single point with density of states (8 atoms, 64 k-points, 512-point k-mesh for the density of states): 39 s on 16 vCPUs (AMD EPYC).", "Together these used 82 vCPU-minutes."]}}